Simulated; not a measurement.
{"formula": "ScFe2Ga2C", "space_group": "P4/mmm", "property": "magnetocrystalline anisotropy and orbital moments", "method": {"name": "r²SCAN with spin–orbit coupling, in the projected form, by second variation, summed by tetrahedra, without the spins' canting", "program": "dft", "known_error": "On 20 ferromagnetic metals in our tests, given their measured structures and orders, it had the measured easy direction for 16 and the anisotropy constant within a factor of two for 10, but another order can reverse its sign. r²SCAN has no unique form for spins that can tilt. On 60 random magnets with small cells, in the DFT code but with smearing, older PAW data and coarser k-meshes, the spin–orbit part in its multicollinear form, which we trust less, differed from the projected form's by a median of 21%, and had the other sign for 6."}, "notes": ["In the calculated order, spins are opposed in half of the Fe–Fe pairs at 2.72 Å and in all at 3.85 Å. The real crystal's pattern can be another.", "The anisotropy is for 0 K, and includes the dipolar energy. We haven't tested the orbital moments against measurements.", "The remaining notes are on the crystal's structure and ground state.", "r²SCAN puts the magnetic metals Cr, Fe and Co too low in energy beside many of their compounds, so one that has been made can seem unstable, most of all where that element is among its competing phases.", "r²SCAN can give a metal moments that are too large, or that the real one lacks, and can choose the wrong order."], "caution": "The crystal's structure or ground state is in some doubt; see the notes after the results.", "values": {"anisotropy_constant_MJ_per_m3": 0.076, "anisotropy_energy_meV_per_magnetic_atom": 0.019, "easy_axis": "[110]", "hard_axis": "c", "direction_is_clear_of_the_k_point_error": true, "orbital_moments_μB": {"spins along [110]": {"Fe": 0.046}, "spins along [1 −1 0]": {"Fe": 0.049}}}, "structure": {"cell": {"a": 3.85, "c": 5.395}, "sites": [["Sc", "1a", 0, 0, 0], ["Fe", "2e", 0, 0.5, 0.5], ["Ga", "2h", 0.5, 0.5, 0.2169], ["C", "1b", 0, 0, 0.5]], "relaxed_in": "r²SCAN", "starting_structure": "a calculated one from the Alexandria database"}, "ground_state": {"method": "r²SCAN", "program": "dft", "energy_above_hull_meV_per_atom": 140, "magnetic_order": "antiferromagnetic"}, "notes_on_the_results": {"notes": ["Spin–orbit coupling is added to the collinear state by second variation. In r²SCAN the spin moments within atomic spheres are Fe ±1.95 μB.", "The easiest direction is [110]. Spins along [1 −1 0] cost 0.0189 meV per magnetic atom more, and along c, the hardest, 0.0820. The barrier between the first two is K = 0.076 MJ/m³, to within about 0.015 from the k-points and how they are summed. The order has less symmetry than the crystal, and these directions are for one of its domains.", "In meV per magnetic atom, the energy along [1 −1 0] less that along [110] is made of +0.070 from spin–orbit coupling in second variation with smearing, +0.006 from removing the smearing and −0.057 from the dipolar fields between the atoms (without a sample's shape). Half the change in each element's spin–orbit energy is Sc +0.000, Fe +0.082, Ga −0.014, C +0.001. That splits what two elements cause together equally between them, and would add up to the first part if second order were exact.", "Orbital moments are means over a site's atoms, projected on orthogonalised (Löwdin) atomic orbitals, in second variation, and positive where parallel to the atom's spin.", "The dipolar part is summed over the spin density of the run without spin–orbit coupling. It leaves out each atom's field on itself, taking an atom to be all the points that lie nearest to it. With touching spheres as the atoms, it would be −0.054 meV per magnetic atom, in place of −0.057.", "In its projected form, r²SCAN sees the spin density only along the direction that is being tested, so a tilt of the spins away from that direction has no exchange field. Symmetry lets the spins cant when they lie along some of these directions. The projected form leaves out the energy of that canting, which can exceed the whole anisotropy, and reverse its sign.", "The finest k-mesh has 1,960 points. The directions' energies are summed on it by tetrahedra, which have no smearing but converge more slowly with the k-mesh. The density, the spin and orbital moments and the elements' shares have a Gaussian smearing of 0.1 eV. The PAW data and the cutoff, of 561 eV, are the defaults of the DFT code.", "The remaining notes are on the crystal's structure and ground state.", "In its magnetic order, a distortion strains the crystal by up to 1.1%, which is averaged out in the structure that is given."]}, "run_times": {"this_property": ["r²SCAN single point (12 atoms, 245 k-points, spin-polarised): 60 s on 4 vCPUs (Intel Xeon).", "NumPy and SciPy, dipolar sum over the spin density: 13 s on 4 vCPUs (Intel Xeon).", "r²SCAN single point with force-theorem magnetic anisotropy, continued from the converged state (12 atoms, 245 k-points, 1,960-point k-mesh for the non-self-consistent bands, spin-polarised): 9.3 min on 4 vCPUs (Intel Xeon).", "Together these used 42 vCPU-minutes."]}}